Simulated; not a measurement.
{"formula": "AgCu2NbSe4", "space_group": "P-42m", "property": "point defect", "of": {"defect": "interstitial Se"}, "method": {"name": "HSE06 supercell at one k-point, with the atoms held where r²SCAN+rVV10 left them after a search in PBEsol, and corrected for its size", "program": "VASP 6.6.1, with our DFT code for the band gap and the permittivities, and pydefect 0.10.1 for the correction"}, "notes": ["Charges from +4 to −2 were calculated, in a supercell of 48 atoms whose images lie 10.0 Å apart. There, at one mean-value k-point, away from Γ, VASP relaxed 24 defect structures with PBEsol, and then, with r²SCAN+rVV10, the best at each charge that the defect held. A relaxation stops, often at its first step in the second functional, once it is predicted to gain under 4 meV more in the first or 8 meV in the second, and that gain is counted. One that runs out of steps may have up to 50 meV left. The size correction (after Kumagai and Oba) uses a static permittivity of 6.4 to 7.2 by axis.", "Each charge's spin was chosen at a k-point that splits degenerate levels, and in PBEsol unless another came close there, so a higher one may be the true one. Only its likeliest places were calculated, so a lower one may have been missed. Only the nearest neighbours are listed, so longer bonds may be left out.", "The remaining notes are on the crystal's structure and ground state.", "r²SCAN+rVV10 puts Cu's and Ag's filled d levels too high, so such a compound's gap is typically 0.6 to 1.1 eV too narrow, and can close."], "caution": "Some of these results are doubtful; see the notes after them.", "structure": {"cell": {"a": 5.649, "c": 6.034}, "sites": [["Ag", "1a", 0, 0, 0], ["Cu", "2f", 0.5, 0, 0.5], ["Nb", "1c", 0, 0, 0.5], ["Se", "4n", 0.2566, 0.2566, 0.274]], "relaxed_in": "r²SCAN+rVV10", "starting_structure": "a calculated one, made by putting other elements into a structure from the Materials Project or the Crystallography Open Database and relaxing it with the learned potential PET-OMat"}, "values": {"host_band_gap_eV": 2.02, "stable_charges": [1, 0, -1], "transition_levels": [{"charges": "+1/0", "above_valence_band_eV": 0.19, "below_conduction_band_eV": 1.83}, {"charges": "0/-1", "above_valence_band_eV": 1.94, "below_conduction_band_eV": 0.08}]}, "ground_state": {"method": "r²SCAN+rVV10", "program": "our DFT code", "energy_above_hull_meV_per_atom": 0, "magnetic_order": "none"}, "notes_on_the_results": {"notes": ["VASP then ran HSE06 on four of the defect's structures and on the perfect cell, with the atoms held. Those are the states that were stable in r²SCAN or might become so, and the hybrid hasn't tested any other charge. The valence-band top is the perfect cell's highest level, moved by r²SCAN's step from its k-point to the true top, and the gap of 2.0 eV is HSE06's by our DFT code.", "As the Fermi level rises through the gap, the defect's charge goes from +1 to 0, then −1. (+1/0) lies 0.19 eV above the valence-band top and 1.83 eV below the conduction-band bottom. (0/−1) lies 1.94 eV above the valence-band top and 0.08 eV below the conduction-band bottom.", "Counting from the valence-band top, the study from r²SCAN+rVV10's energies, in the same gap, has (+1/0) at 0.37 eV; (0/−1) at 1.96 eV.", "At a charge of −1, with one unpaired electron and 87% of the atoms' spin on one Nb, it has 1 Cu at 2.36 Å, 1 Se at 2.36 Å, 1 Nb at 2.70 Å and 1 Ag at 3.01 Å, and one Se atom has moved 1.3 Å away from it. At a charge of 0, it has 1 Cu at 2.34 Å, 1 Se at 2.37 Å, 1 Nb at 2.66 Å and 1 Ag at 2.92 Å, and one Se atom has moved 1.3 Å away from it. At a charge of +1, with one unpaired electron and 42% of the atoms' spin on two Se, it has 1 Cu at 2.35 Å, 1 Se at 2.35 Å, 1 Nb at 2.71 Å and 1 Ag at 2.80 Å, and one Se atom has moved 1.3 Å away from it.", "The level (0/−1) lies so near the conduction-band bottom that the charge −1 may not be stable."], "on_the_method": {"known_error": "This sort of defect wasn't checked systematically, but donors' levels deeper than 0.1 eV were 0.3 eV from measured ones on average, and anion vacancies' 0.5 eV."}}, "run_times": {"this_property": ["Our DFT code, r²SCAN single point, 2 runs (8 atoms): 7 s (48 k-points) and 19 s (192 k-points) on 4 vCPUs (AMD EPYC).", "Our DFT code, r²SCAN single point with band energies, 2 runs (8 atoms, 48 k-points): 14 s (bands at 20 k-points) and 38 s (bands at 41 k-points) on 4 vCPUs.", "Our DFT code, HSE06 single point with band energies (8 atoms, 5×5×5 k-mesh, bands at 7 k-points): 2.3 min on 16 vCPUs (Intel Xeon).", "Our DFT code, r²SCAN single point with band energies (8 atoms, 5×5×5 k-mesh, bands at 4 k-points): 8 s on 4 vCPUs (AMD EPYC).", "Our DFT code, r²SCAN DFPT Γ-point phonons, permittivity and Born charges with their ground state (8 atoms, 5×5×5 k-mesh, further k-points of its own for the field's response): 36 s on 16 vCPUs (Intel Xeon).", "pydefect, finite-size charge corrections, 28 runs: 2 to 3 s each on 4 vCPUs (AMD EPYC), summing to 62 s.", "Its runs, timed or not, include those on the perfect crystal, and the semilocal search for the defect's structures."]}}